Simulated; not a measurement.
{"formula": "MgAgAl3", "space_group": "P2_1/m", "property": "optical response and colour of a metal", "method": {"name": "r²SCAN", "program": "dft", "known_error": "In our tests on 21 metals, its reflectance near 633 nm missed the measured one by 4 percentage points in the median, but by 19 to 28 in copper, TiN and AuAl₂, and in an earlier test by 38 in VN."}, "notes": ["The spectrum is that of independent particles, without local fields or spin–orbit coupling. The free electrons' damping isn't calculated, but taken as 0.1 eV. The transitions between bands are smeared by 0.1 eV, and their lifetimes, which would smooth peaks and dips, are left out.", "A reflectance is a flat surface's at normal incidence, and the colour is that of its mirror reflection in daylight. They and ε are means over polarisations. The film is free-standing and has that mean ε, and the sunlight is AM1.5G. The sphere is far smaller than the wavelength, and a value for a range is a mean over photon energy.", "r²SCAN puts the filled d bands of Ag too high, so any transitions from them begin too low, in a true metal by some tenths of an eV.", "The lowest plasmon is taken as the first energy at which ε₁ rises through zero with an ε₂ under 2, or under 5 if that zero is sharp. The strongest peak of energy loss can lie far higher. Over 8 eV ε₁ often grazes zero, so the plasmon can be many eV wide, and another zero could have counted. Its energy hasn't been tested against measurement."], "structure": {"cell": {"a": 5.118, "b": 5.361, "c": 6.989, "beta": 110.48}, "sites": [["Mg", "2e", 0.2151, 0.25, 0.1525], ["Ag", "2e", 0.6231, 0.25, 0.9608], ["Al", "2e", 0.6727, 0.25, 0.5999], ["Al", "4f", 0.1967, 0.0031, 0.6879]], "relaxed_in": "r²SCAN", "starting_structure": "a calculated one from the Alexandria database"}, "values": {"unscreened_plasma_energy_of_free_electrons_eV": 5.88, "least_unscreened_plasma_energy_over_polarisations_eV": 5.57, "polarisation_of_plasmon_and_onset": "in the direction in which the crystal conducts best", "lowest_plasmon_eV": 13.43, "interband_onset_eV": null, "reflectance_percent": {"450 nm": 78, "550 nm": 77, "633 nm": 77, "650 nm": 77}, "permittivity_at_633_nm": {"ε1": -27, "ε2": 33}, "interband_ε2": {"0.5 eV": 119, "0.75 eV": 80, "1 eV": 71, "1.25 eV": 60, "1.5 eV": 50, "2 eV": 31, "3 eV": 12, "5 eV": 2.2}, "plasmonic_quality_−ε1/ε2_at_633_nm": 0.8, "colour_CIELAB": {"L*": 90, "a*": 0, "b*": -1, "C*": 1}, "sunlight_absorbed_by_an_opaque_piece_percent": 22, "daylight_through_a_10_nm_film_percent": 12, "width_of_hyperbolic_range_eV": 0.0, "absorption_of_a_small_sphere_in_water_um2_per_um3": {"400 to 700 nm": 7.1, "700 to 1350 nm": 2.2}, "mean_interband_ε2_from_800_to_2500_nm": 72}, "ground_state": {"method": "r²SCAN", "program": "dft", "energy_above_hull_meV_per_atom": 78, "magnetic_order": "none"}, "notes_on_the_results": {"notes": ["The free electrons' plasma energy is 5.88 eV (6.2 at 32° from a, 5.9 along b and 5.6 at 12° from c). The plasmon is given for light polarised in the direction in which the crystal conducts best. With the transitions between bands, the lowest plasmon lies at 13.43 eV, where that polarisation's ε₁ rises through zero and ε₂, with the free electrons' part, is 0.48.", "For light polarised in the direction in which the crystal conducts best, the ε₂ of the transitions between bands is already over 1 at 0.3 eV, the lowest energy that is looked at, so no onset is given. A clear window, in which it stays under 1 just above the plasmon, is looked for only where the plasmon lies under 5 eV.", "At 633 nm, depending on the polarisation, the reflectance runs from 75 to 79%, a contrast of 4 points.", "The absorption of a small sphere of it in water has no strong, clear peak between 0.5 and 5 eV, but rises to 92 μm² per μm³ by 5 eV. The sphere's plasmon needs ε₁ near −3.5 and a small ε₂."]}, "run_times": {"this_property": ["r²SCAN single point with independent-particle optics (10 atoms, 350 k-points, 93 bands, k·p interpolation between the k-points): 38 s on 16 vCPUs (AMD EPYC)."]}}